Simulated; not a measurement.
{"formula": "LaGa2Br5", "space_group": "C2/c", "property": "band gap", "method": {"name": "HSE06, without phonons or spin–orbit coupling, but for the values that name the coupling", "program": "dft", "known_error": "In our tests on 31 oxides and halides of Zn, Cd, Ga, In, Ge, Sn or Sb, HSE06's gap was nearly always narrower than the measured one, by 0.55 eV on average."}, "notes": ["Coordinates of k are in the reciprocal axes of the conventional cell."], "caution": "The crystal's structure or ground state is in some doubt; see the notes after the results.", "values": {"band_gap_eV": 3.15, "gap_type": "direct", "valence_top_at": "Γ", "conduction_bottom_at": "Γ", "least_direct_gap_eV": 3.15, "band_gap_with_spin_orbit_eV": 3.12}, "structure": {"cell": {"a": 13.57, "b": 7.636, "c": 11.377, "beta": 113.23}, "sites": [["La", "4a", 0, 0, 0], ["Ga", "8f", 0.1038, 0.4908, 0.2149], ["Br", "4e", 0, 0.8857, 0.25], ["Br", "8f", 0.1132, 0.3253, 0.5003], ["Br", "8f", 0.1975, 0.1955, 0.1385]], "relaxed_in": "r²SCAN+rVV10", "starting_structure": "a calculated one from the Alexandria database"}, "ground_state": {"method": "r²SCAN+rVV10", "program": "dft", "energy_above_hull_meV_per_atom": 139, "band_gap_eV": 2.58, "magnetic_order": "none"}, "notes_on_the_results": {"notes": ["The valence bands are as high at a point near k = (0.14, 0, 0.14), to within 0.01 eV.", "The gap with spin–orbit coupling is HSE06's, less the 0.03 eV that the coupling takes from the gap in r²SCAN on this structure.", "The remaining notes are on the crystal's structure and ground state.", "The crystal's relaxation moved far from the starting structure."]}, "run_times": {"this_property": ["HSE06 single point with band energies (16 atoms, 18 k-points, bands at 5 k-points): 15 s on 16 vCPUs (AMD EPYC).", "r²SCAN single point (16 atoms, 18 k-points): 13 s on 4 vCPUs (Intel Xeon).", "r²SCAN single point (16 atoms, 75 k-points): 11 s on 16 vCPUs (Intel Xeon).", "r²SCAN single point with band energies (16 atoms, 18 k-points, bands at 60 k-points): 9 s on 16 vCPUs (AMD EPYC).", "r²SCAN single point with band energies (16 atoms, 18 k-points, bands at 6 k-points): 17 s on 4 vCPUs (Intel Xeon).", "r²SCAN+SOC single point with band energies (16 atoms, 18 k-points, with a search for the band edges over many further k-points): 34 s on 16 vCPUs (Intel Xeon).", "Together these used 20 vCPU-minutes.", "Of these, the runs added for a study of the band edges with spin–orbit coupling (methods run: r²SCAN, r²SCAN+SOC) used 16 vCPU-minutes.", "A calculation may also rest on runs that weren't added for it."]}}